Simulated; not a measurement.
{"material": "ZrSSe on SnS", "family": "stacked monolayers of unlike semiconductors", "design": {"first": "SnS", "second": "ZrSSe"}, "what": "The band offsets of one monolayer on another. The barrier for an electron is the second sheet's conduction edge less the first's, and for a hole the first's valence edge less the second's. Where a sheet's two faces are of different elements, the one named last faces the other sheet. A polar sheet's free structure may be given either way up. No sheet's stability was tested. Structures are Cartesian, in Å.", "method": "Each free sheet is relaxed in r²SCAN+rVV10 within its structure type, after a rough relaxation in PBEsol. Its band edges against the vacuum are HSE06's, with r²SCAN's shift by spin–orbit coupling. A slightly strained common cell, relaxed in r²SCAN+rVV10, adds the dipole that joining makes. It stands for a twisted or incommensurate stack, on which the spacing and binding depend. The sheets' mixing of states and screening of each other are left out, as are excitons, and an alloy is one ordered cell. All is in VASP, without spin polarisation.", "check_against_measurements": {"summary": "No barrier for electrons was scored against a measurement in this family. Five between dichalcogenides of Mo, W or Pt were missed by 0.07 eV on average (Baranowski 2017, Li 2021, Catanzaro 2023, Zhao 2024, Zhang 2025). The one that was found for another sheet, from MoS₂ into BN, is converted from two measurements for holes that disagree (Xing 2020, Huberich 2026), and the calculation is 1.3 eV under their mean. The barrier for holes failed its check, mostly through doubtful measurements that it missed by up to 2.8 eV, as from WSe₂ into SnS₂ (Zribi 2019). It was 0.4 to 0.5 eV too small into BN from three dichalcogenides (Ulstrup 2019, Sushko 2020, Magorrian 2022), and 0.4 too large from MoSe₂ into PbI₂ (Xiao 2020). From WS₂ into GaS it is 0.97 eV, against 0.58 for stoichiometric GaS and 0.92 for a sulphur-poor film (Lu 2021). The least change below is a guess from those misses. No binding energy was checked.", "properties": {"barrier for electrons": {"bar": "unchecked", "least_change_taken_as_resolved": "0.6 eV"}}, "failed": {"barrier for holes": "an error in a change of 1.12 eV, against a bar of 0.35 and 1.07 for predicting no change, mostly through three doubtful measurements among nine"}}, "caution": "Some of these results are doubtful; see the notes after them.", "first": {"name": "SnS", "formula": "SnS", "structure_type": "puckered, like black phosphorus", "edges_against_the_facing_vacuum_eV": {"r2SCAN": {"valence": -4.925, "conduction": -3.03}, "HSE06": {"valence": -5.128, "conduction": -2.912}, "HSE06_with_spin_orbit_shift": {"valence": -5.123, "conduction": -2.997}}, "edges_in_this_cell's_zone": ["0.56 Å⁻¹ from Γ", "0.66 Å⁻¹ from Γ"], "gap_eV": 2.126, "least_direct_gap_eV": 2.324, "vacuum_rise_from_far_to_facing_side_eV": -0.0, "before_relaxing": {"symbols": ["Sn", "S", "Sn", "S"], "cell": [[4.026, 0.0, 0.0], [0.0, 4.4408, 0.0], [0.0, 0.0, 16.5864]], "positions": [[0.0, 0.177632, 9.5864], [2.013, 2.042768, 9.5864], [2.013, 2.398032, 7.0], [0.0, -0.177632, 7.0]]}, "relaxed": {"symbols": ["Sn", "S", "Sn", "S"], "cell": [[3.966142, 0.0, 0.0], [0.0, 4.347258, 0.0], [0.0, 0.0, 16.953471]], "positions": [[0.0, 0.215361, 9.953471], [1.983071, 1.958268, 9.53263], [1.983071, 2.38899, 7.0], [0.0, 4.131897, 7.420841]]}}, "second": {"name": "ZrSSe", "formula": "ZrSeS", "structure_type": "octahedra, like CdI₂", "edges_against_the_facing_vacuum_eV": {"r2SCAN": {"valence": -6.253, "conduction": -5.174}, "HSE06": {"valence": -6.505, "conduction": -5.016}, "HSE06_with_spin_orbit_shift": {"valence": -6.389, "conduction": -5.012}}, "edges_in_this_cell's_zone": ["Γ", "M"], "gap_eV": 1.376, "least_direct_gap_eV": 1.981, "vacuum_rise_from_far_to_facing_side_eV": 0.084, "before_relaxing": {"symbols": ["S", "Zr", "Se"], "cell": [[3.6751, 0.0, 0.0], [-1.83755, 3.18273, 0.0], [0.0, 0.0, 17.151943]], "positions": [[-0.0, 2.12182, 7.0], [0.0, 0.0, 8.450097], [1.83755, 1.06091, 10.151943]]}, "relaxed": {"symbols": ["S", "Zr", "Se"], "cell": [[3.73564, 0.0, 0.0], [-1.86782, 3.235159, 0.0], [0.0, 0.0, 17.006284]], "positions": [[-0.0, 2.156773, 7.0], [-0.0, 0.0, 8.38677], [1.86782, 1.078386, 10.006284]]}}, "alignment": "type II, with electrons in ZrSSe and holes in SnS, 0.45 eV apart", "barriers_from_first_into_second_eV": {"electron": -1.671, "hole": 0.922}, "stack": {"principal_strains": [[0.0191, 0.0066], [-0.0064, -0.018]], "spacing_A": 3.296, "rigid_binding_meV_per_A2": 17.86, "rise_of_second_sheet_by_the_dipole_eV": 0.344, "before_relaxing": {"symbols": ["Sn", "S", "Sn", "S", "Sn", "S", "Sn", "S", "Sn", "S", "Sn", "S", "Sn", "S", "Sn", "S", "Sn", "S", "Sn", "S", "Sn", "S", "Sn", "S", "Sn", "S", "Sn", "S", "Sn", "S", "Sn", "S", "S", "Zr", "Se", "S", "Zr", "Se", "S", "Zr", "Se", "S", "Zr", "Se", "S", "Zr", "Se", "S", "Zr", "Se", "S", "Zr", "Se", "S", "Zr", "Se", "S", "Zr", "Se", "S", "Zr", "Se", "S", "Zr", "Se", "S", "Zr", "Se"], "cell": [[9.721366, 0.0, 0.0], [-2.896392, 14.554537, 0.0], [0.0, 0.0, 23.775755]], "positions": [[1.309702, 12.645091, 9.953471], [2.063296, 10.096372, 9.53263], [2.460361, 9.916116, 7.0], [4.920199, 11.00603, 7.420841], [5.317264, 10.825774, 9.953471], [6.070857, 8.277055, 9.53263], [6.467923, 8.096799, 7.0], [-0.793606, 9.186713, 7.420841], [-0.396541, 9.006457, 9.953471], [0.357052, 6.457738, 9.53263], [0.754118, 6.277482, 7.0], [3.213955, 7.367396, 7.420841], [3.61102, 7.18714, 9.953471], [4.364614, 4.638421, 9.53263], [4.761679, 4.458165, 7.0], [7.221516, 5.548079, 7.420841], [7.618581, 5.367823, 9.953471], [8.372175, 2.819104, 9.53263], [8.76924, 2.638848, 7.0], [1.507711, 3.728762, 7.420841], [1.904776, 3.548506, 9.953471], [2.65837, 0.999787, 9.53263], [3.055435, 0.81953, 7.0], [5.515272, 1.909445, 7.420841], [5.912338, 1.729189, 9.953471], [3.76954, 13.735006, 9.53263], [4.166605, 13.55475, 7.0], [9.522834, 0.090128, 7.420841], [-2.697859, 14.464408, 9.953471], [-1.944265, 11.915689, 9.53263], [-1.5472, 11.735433, 7.0], [0.912637, 12.825348, 7.420841], [2.297403, 11.894488, 16.775755], [0.89543, 13.511658, 15.388985], [0.217554, 11.490195, 13.769471], [5.779225, 10.681609, 16.775755], [4.377251, 12.29878, 15.388985], [3.699376, 10.277317, 13.769471], [-0.46032, 9.468731, 16.775755], [-1.862294, 11.085902, 15.388985], [7.181197, 9.064439, 13.769471], [3.021501, 8.255853, 16.775755], [1.619528, 9.873024, 15.388985], [0.941652, 7.851561, 13.769471], [6.503323, 7.042975, 16.775755], [5.101349, 8.660146, 15.388985], [4.423474, 6.638683, 13.769471], [0.263778, 5.830097, 16.775755], [-1.138196, 7.447268, 15.388985], [7.905295, 5.425805, 13.769471], [3.745599, 4.617219, 16.775755], [2.343626, 6.23439, 15.388985], [1.66575, 4.212927, 13.769471], [7.22742, 3.404341, 16.775755], [5.825447, 5.021512, 15.388985], [5.147572, 3.000049, 13.769471], [0.987875, 2.191463, 16.775755], [-0.414098, 3.808634, 15.388985], [8.629393, 1.787171, 13.769471], [4.469697, 0.978585, 16.775755], [3.067724, 2.595756, 15.388985], [2.389848, 0.574293, 13.769471], [5.055127, 14.320244, 16.775755], [6.549545, 1.382878, 15.388985], [2.975278, 13.915951, 13.769471], [-1.184418, 13.107366, 16.775755], [0.31, 0.17, 15.388985], [6.457099, 12.703073, 13.769471]]}, "relaxed": {"symbols": ["Sn", "S", "Sn", "S", "Sn", "S", "Sn", "S", "Sn", "S", "Sn", "S", "Sn", "S", "Sn", "S", "Sn", "S", "Sn", "S", "Sn", "S", "Sn", "S", "Sn", "S", "Sn", "S", "Sn", "S", "Sn", "S", "S", "Zr", "Se", "S", "Zr", "Se", "S", "Zr", "Se", "S", "Zr", "Se", "S", "Zr", "Se", "S", "Zr", "Se", "S", "Zr", "Se", "S", "Zr", "Se", "S", "Zr", "Se", "S", "Zr", "Se", "S", "Zr", "Se", "S", "Zr", "Se"], "cell": [[9.721366, 0.0, 0.0], [-2.896392, 14.554537, 0.0], [0.0, 0.0, 23.269284]], "positions": [[1.330459, 12.6542, 9.919804], [2.042532, 10.096172, 9.55047], [2.475952, 9.920355, 7.013416], [4.896987, 11.002197, 7.396795], [5.35361, 10.828896, 9.933484], [6.049649, 8.26257, 9.550083], [6.482728, 8.105306, 7.009876], [-0.817727, 9.184443, 7.400634], [-0.372657, 9.014739, 9.942819], [0.332323, 6.446302, 9.557604], [0.769167, 6.283582, 7.012363], [3.189839, 7.363671, 7.366734], [3.615901, 7.200979, 9.91149], [4.347661, 4.637527, 9.565626], [4.778215, 4.461905, 7.017922], [7.19631, 5.54321, 7.340875], [7.621851, 5.37651, 9.876154], [8.358387, 2.823515, 9.54862], [8.782507, 2.63912, 7.009432], [1.4847, 3.728562, 7.350761], [1.923234, 3.539074, 9.878476], [2.654018, 0.992505, 9.528998], [3.074794, 0.82073, 7.0], [5.498309, 1.911021, 7.379022], [5.935002, 1.717476, 9.913967], [3.771608, 13.723137, 9.531265], [4.189479, 13.553569, 7.003207], [9.506846, 0.09123, 7.38062], [-2.681185, 14.468967, 9.919876], [-1.946336, 11.915836, 9.549284], [-1.522826, 11.738021, 7.01307], [0.894102, 12.822678, 7.380198], [2.286567, 11.896489, 16.248098], [0.894802, 13.514141, 14.848011], [0.216824, 11.483402, 13.201261], [5.770784, 10.68474, 16.25553], [4.380647, 12.29316, 14.843294], [3.701581, 10.274102, 13.199981], [-0.467251, 9.469404, 16.260203], [-1.860947, 11.079933, 14.842549], [7.186259, 9.06221, 13.195473], [3.011995, 8.261016, 16.258141], [1.619811, 9.872718, 14.842026], [0.94916, 7.846333, 13.197594], [6.492522, 7.052144, 16.261853], [5.105529, 8.659932, 14.846274], [4.433737, 6.635317, 13.215131], [0.257754, 5.838215, 16.266593], [-1.133733, 7.447976, 14.856321], [7.914514, 5.424032, 13.231035], [3.742242, 4.619339, 16.265527], [2.347602, 6.237049, 14.861419], [1.669386, 4.217211, 13.227046], [7.221472, 3.397081, 16.269284], [5.833572, 5.018693, 14.862587], [5.150058, 3.007176, 13.212261], [0.980992, 2.186431, 16.264207], [-0.407694, 3.809727, 14.859091], [8.63368, 1.786126, 13.204416], [4.460521, 0.978414, 16.255129], [3.070995, 2.603483, 14.850922], [2.392473, 0.572099, 13.202746], [5.04365, 14.318869, 16.256657], [6.553116, 1.385964, 14.851694], [2.975949, 13.918872, 13.201921], [-1.195875, 13.103962, 16.254231], [0.310456, 0.171673, 14.856188], [6.456012, 12.701525, 13.202129]]}}, "notes_on_the_results": {"warnings": ["Whatever its alignment is said to be, the junction has next to no gap, by HSE06's or r²SCAN's edges or at the k-points of the strained stack. Electrons can then cross between the sheets, which the stack's coarse k-mesh counts badly, so the dipole, the barriers and the type of alignment are unreliable."]}, "run_times": ["r²SCAN+rVV10 relaxation of a free sheet in VASP, on 8×8 k-points (4 atoms): 1,563 s on 16 vCPUs (AMD EPYC).", "r²SCAN and HSE06 bands of a free sheet in VASP, on 12×12 k-points, 2 runs (3 to 4 atoms): 125 to 526 s each on 16 vCPUs (AMD EPYC, Intel Xeon).", "r²SCAN bands of a free sheet with spin–orbit coupling in VASP, on 36×36 k-points (4 atoms): 2,094 s on 16 vCPUs (AMD EPYC).", "r²SCAN+rVV10 relaxation of a free sheet in VASP, on 9×9 k-points (3 atoms): 398 s on 16 vCPUs (AMD EPYC).", "r²SCAN bands of a free sheet with spin–orbit coupling in VASP, on 24×24 k-points (3 atoms): 272 s on 16 vCPUs (AMD EPYC).", "r²SCAN+rVV10 search for the stack's spacing in VASP, on 3×2 k-points (68 atoms): 2,063 s on 60 vCPUs (Intel Xeon).", "r²SCAN+rVV10 relaxation of the stack in VASP, on 3×2 k-points, 2 runs (68 atoms): 1,097 to 1,508 s each on 60 vCPUs (AMD EPYC, Intel Xeon).", "r²SCAN+rVV10 energy and dipole of the stack in VASP, on 3×2 k-points (68 atoms): 936 s on 60 vCPUs (AMD EPYC).", "r²SCAN+rVV10 energy and dipole of the stack's lower sheet in VASP, on 3×2 k-points (32 atoms): 291 s on 60 vCPUs (Intel Xeon).", "r²SCAN+rVV10 energy and dipole of the stack's upper sheet in VASP, on 3×2 k-points (36 atoms): 380 s on 60 vCPUs (AMD EPYC)."]}